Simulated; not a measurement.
{"formula": "Li4MnCl6F", "space_group": "I-4m2", "property": "magnetic ground state among collinear orders", "method": {"name": "r²SCAN+U (U = 1.7 eV on Mn)", "program": "dft", "known_error": "On oxides and halides with a U in our tests, it told rightly whether a magnet has a net moment or is an antiferromagnet in 158 of 184, missed measured ordered moments by 0.3 μB on average, and gave an order to 10 of 11 that really have none. Its competing phases and elements may have used any of our builds. Put on one zero, their energies agreed within 0.13 meV per atom in nine of ten, but about one magnetic run in fifty ended in another state."}, "notes": ["The moments are spins alone, and a site's is that within a sphere whose radius is about 0.4 of its atom's shortest bond.", "A label such as Cl1 counts that element's sites, in the structure's order.", "In our tests on five chlorides and bromides, the gap in r²SCAN with a U was up to 1.5 eV too narrow. We have tested no fluoride, whose gap may be several eV too narrow.", "With a U, an order of the d orbitals can distort a crystal far more than it really does."], "caution": "Some of these results are doubtful; see the notes after them.", "structure": {"cell": {"a": 6.979, "c": 10.641}, "sites": [["Li", "8i", 0.2832, 0, 0.6473], ["Mn", "2a", 0, 0, 0], ["Cl", "4e", 0, 0, 0.242], ["Cl", "8g", 0.236, 0.236, 0], ["F", "2c", 0, 0.5, 0.25]], "relaxed_in": "r²SCAN+U (U = 1.7 eV on Mn)", "starting_structure": "a calculated one, made by putting other elements into a structure from the Materials Project or the Crystallography Open Database and relaxing it with the learned potential PET-OMat"}, "values": {"magnetic_order": "ferromagnetic", "kind_of_order_is_decided_in_this_method": true, "net_moment_μB_per_formula_unit": 4.0, "magnetisation_T": 0.18, "site_moments_μB": {"Mn": 3.81, "Cl1": 0.03, "Cl2": -0.05}, "list_of_orders_from_another_structure_or_filling": [{"order": "parallel spins", "energy_meV_per_magnetic_atom": 0}, {"order": "spins opposed in all of the Mn–Mn pairs at 6.98 Å and half at 7.26 Å", "energy_meV_per_magnetic_atom": 5.6}, {"order": "spins opposed in none of the Mn–Mn pairs at 6.98 Å and all at 7.26 Å", "energy_meV_per_magnetic_atom": 13.1}]}, "ground_state": {"method": "r²SCAN+U", "program": "dft", "energy_above_hull_meV_per_atom": 53}, "notes_on_the_results": {"notes": ["By their coarse meshes of k-points, the list's energies can be several meV off.", "The runs in the list of orders had another structure, spin state or filling of the orbitals than the ground state, so their energies don't measure the coupling of its spins.", "The crystal's relaxation began in space group F-43m with 12 atoms in the primitive cell, and didn't keep that symmetry.", "This is the lowest state found from 11 collinear starts. The list's distances and energies, per Mn, are from rougher runs with fewer k-points, on one structure close to the final one. With the two compared states relaxed and with the full k-points, the best other state lies 5.6 meV per Mn higher. The gap depends on the magnetic order: on the k-points of the final runs in r²SCAN+U, an order with opposed spins at +5.6 meV per Mn has a gap about 0.4 eV wider than the given order's.", "The starting structure's symmetry leaves electrons in a partly filled degenerate level, so strains that split it were tried too, and led to this state.", "Parallel spins gain 95 meV per Mn on leaving the crystal's symmetry, under which the electrons share a degenerate level's orbitals equally. That comes from filling some of those orbitals rather than others, together with the distortion, and mostly from the filling if the atoms hardly move.", "The electrons with a U may settle in several states, and this is the lowest that a search found in this cell. The orbitals with a U have less symmetry than the starting structure, and the atoms were free to follow."]}}